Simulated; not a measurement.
{"formula": "Fe2IrPd2Pt2", "space_group": "C2/m", "property": "relaxed structure and formation energy", "method": {"name": "r²SCAN", "program": "dft", "known_error": "On magnetic metals in our tests, it missed measured formation enthalpies by 0.08 eV per atom and volumes by 2% on average. Its competing phases and elements may have used any of our builds. Put on one zero, their energies agreed within 0.13 meV per atom in nine of ten, but about one magnetic run in fifty ended in another state."}, "notes": ["A learned potential took the relaxation's first steps, and DFT finished it. No distortion of lower symmetry was looked for, except any that an order of spins or orbitals brings, so the crystal may be unstable against one.", "The values with spin–orbit coupling rest on a further run, with no atom moved and the spins started along c. All the others leave it out.", "The hull is built from a list of measured and predicted phases of these elements, in the same method. Most of those were relaxed by a learned potential and then loosely by DFT, which in a few left the potential's cell as it was.", "In our tests the cohesive energies of 22 transition metals missed by 0.4 eV per atom on average, and a compound carries its elements' errors in proportion.", "The states at the Fermi level are averaged over about 0.1 eV.", "Our list of phases has no other structure of this formula, so none was compared.", "r²SCAN puts the magnetic metals Cr, Fe and Co too low in energy beside many of their compounds, so one that has been made can seem unstable, most of all where that element is among its competing phases. In our tests, the formation energies of CoSb, Co₂P, Zr₂Co, HfCo₂, FeGe, FeSi and Cr₃Si lay about 0.1 to 0.2 eV per atom above measured ones, but those of Pt's alloys with Cr or Fe (CrPt₃, FePt, FePt₃ and Fe₃Pt) lay about as far below.", "The magnetic orders were compared without spin–orbit coupling, which is strong on Ir, and can change which is lowest.", "r²SCAN can give a metal moments that are too large, or that the real one lacks, and can choose the wrong order."], "caution": "Some of these results are doubtful; see the notes after them.", "values": {"formation_energy_eV_per_atom": -0.13, "energy_above_hull_meV_per_atom": 93, "cohesive_energy_eV_per_atom": 5.28, "band_gap_eV": 0.0, "states_at_fermi_level_per_eV_per_atom": 0.65, "unenhanced_sommerfeld_coefficient_mJ_per_K2_per_mol_of_atoms": 1.54, "density_g_per_cm3": 14.98, "volume_Å3_per_atom": 14.36, "magnetic_order": "ferromagnetic", "kind_of_order_is_decided_in_this_method": false, "net_moment_μB_per_formula_unit": 8.66, "formation_energy_with_spin_orbit_eV_per_atom": -0.124, "band_gap_with_spin_orbit_eV": 0.0, "states_at_fermi_level_with_spin_orbit_per_eV_per_atom": 0.68, "dimensions_of_bonding": 3, "is_polar": false, "nearest_neighbours_Å": {"Fe–Pd": 2.65, "Fe–Ir": 2.68, "Fe–Pt": 2.68}, "neighbours": {"Fe": "4 Pd (1 at 2.65 and 3 at 2.66 Å), 3 Ir (2 at 2.68 and 1 at 2.80 Å), 3 Pt (2 at 2.68 and 1 at 2.75 Å) and 2 Fe at 2.86 Å [cuboctahedron]", "Ir": "6 Fe (4 at 2.68 and 2 at 2.80 Å), 4 Pd at 2.70 Å and 2 Pt at 2.70 Å [cuboctahedron]", "Pd": "4 Fe (1 at 2.65 and 3 at 2.66 Å), 2 Ir at 2.70 Å, 5 Pt (1 at 2.71, 2 at 2.75 and 2 at 2.83 Å) and 1 Pd at 2.98 Å [cuboctahedron]", "Pt": "3 Fe (2 at 2.68 and 1 at 2.75 Å), 1 Ir at 2.70 Å, 5 Pd (1 at 2.71, 2 at 2.75 and 2 at 2.83 Å) and 3 Pt at 2.74 Å [cuboctahedron]"}, "shortest_distances_of_other_pairs_Å": {"Ir–Ir": 3.85}, "lowest_mixture_of_other_formulas": [{"formula": "FePdPt2", "space_group": "P4/mmm", "share_of_atoms": 0.318, "formation_energy_eV_per_atom": -0.261, "structure_is_by_analogy": true}, {"formula": "Fe2Pd7", "space_group": "Fmmm", "share_of_atoms": 0.265, "formation_energy_eV_per_atom": -0.157, "structure_is_by_analogy": true}, {"formula": "FePt", "space_group": "P4/mmm", "share_of_atoms": 0.254, "formation_energy_eV_per_atom": -0.341, "structure_is_from": "the Materials Project"}, {"formula": "FeIr7", "space_group": "Fm-3m", "share_of_atoms": 0.163, "formation_energy_eV_per_atom": -0.071, "structure_is_from": "Alexandria"}], "energy_above_that_mixture_meV_per_atom": 93}, "structure": {"cell": {"a": 8.523, "b": 3.85, "c": 6.212, "beta": 99.39}, "sites": [["Fe", "4i", 0.2925, 0, 0.8491], ["Ir", "2a", 0, 0, 0], ["Pd", "4i", 0.4203, 0, 0.2678], ["Pt", "4i", 0.1413, 0, 0.4226]], "relaxed_in": "r²SCAN", "before_relaxation": {"source": "a calculated one from the Alexandria database", "space_group": "C2/m", "cell": {"a": 8.596, "b": 3.879, "c": 6.21, "beta": 99.05}, "sites": [["Fe", "4i", 0.2899, 0, 0.8516], ["Ir", "2a", 0, 0, 0], ["Pd", "4i", 0.4227, 0, 0.2686], ["Pt", "4i", 0.1426, 0, 0.4222]]}}, "notes_on_the_results": {"notes": ["The formation energy is relative to ferromagnetic bcc Fe, fcc Ir, fcc Pd (ferromagnetic in r²SCAN, unlike the real metal; the moments lower that metal by about 10 meV per Pd atom) and fcc Pt.", "The magnetic order is undecided, since the lowest states are too close to rank with confidence."]}, "run_times": {"relaxation_and_ground_state": ["The learned potential PET-OMat, first guess at the structure, which DFT may not use (7 atoms): 9 s on 4 vCPUs (Intel Xeon).", "r²SCAN single point, 7 runs (7 atoms): from 12 s (100 k-points, spin-polarised) to 30 s (360 k-points, spin-polarised, light settings) on 4 vCPUs (Intel Xeon), summing to 2.4 min.", "r²SCAN single point, 15 runs (spin-polarised): from 7 s (14 atoms, 192 k-points, light settings) to 24 s (14 atoms, 480 k-points) on 16 vCPUs (AMD EPYC), summing to 3.5 min.", "r²SCAN relaxation, 3 runs (spin-polarised, 5 steps): from 13 s (7 atoms, 400 k-points) to 33 s (14 atoms, 200 k-points) on 16 vCPUs, summing to 73 s.", "r²SCAN single point with band energies, 2 runs (7 atoms, 960 k-points, spin-polarised): 16 s (bands at 297 k-points) and 23 s (bands at 296 k-points) on 16 vCPUs (AMD EPYC).", "r²SCAN single point with density of states (7 atoms, 240 k-points, 1,920-point k-mesh for the density of states, spin-polarised): 14 s on 16 vCPUs (AMD EPYC).", "r²SCAN+SOC single point with density of states (7 atoms, 240 k-points, 1,920-point k-mesh for the density of states): 1.8 min on 16 vCPUs (Intel Xeon).", "Together these used 2.1 vCPU-hours."]}}